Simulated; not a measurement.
{"formula": "HoPdGa2", "space_group": "Cmcm", "property": "orbital make-up of the electronic states", "method": {"name": "r²SCAN, with Löwdin's projections of the states", "program": "our DFT code", "known_error": "In our tests on 61 crystals, our DFT code and VASP agreed within 0.05 eV on a centre and 1 point on a share nine times in ten, but another choice of orbitals often changes a share by 10 to 60% of itself, and typically moves a centre by 0.1 eV, or by 0.3 for an early metal's d and 0.7 for a metal's p."}, "notes": ["Our DFT code projects the states on free atoms' orbitals, made orthogonal by Löwdin's method, and our own script averages over energy, so counts and shares are approximate.", "A shell's centre is the mean energy of the middle 80% of its filled states, over all its element's atoms, and its marks are the means around their 10% and 90% points. Its count includes its share of the bonds, so a formally empty shell has one too.", "Energies are from the Fermi level, and states are counted down to −12 eV, or −17 for Ho 5d, Ga 4s and Ga 4p. A shell may have gaps between its marks, so its centre is a mean and needn't be a level. Weight in a distant band can pull a mark far out, and the centre too.", "Densities of states are of both spins, and are converged to about 5%, except beside narrow peaks and in dips. Those at the Fermi level are averaged over about 0.1 eV, so beside a steep edge they take in its tail.", "The rest of the states lies in shells that aren't named, such as most elements' outer s, or in no orbital, as between the atoms. Most metals' empty p shells aren't projected on, so their neighbours' counts and shares take in part of that weight.", "The d shell of Ho is wide enough to take in part of the neighbours' states, so its weight in the filled states and at the Fermi level can be too high.", "The remaining notes are on the crystal's structure and ground state.", "Ho is calculated as trivalent, with its 4f electrons held in the core, so their moment and levels are left out. Its PAW file is pslibrary's, regenerated with an added f projector that was set by agreement with VASP."], "structure": {"cell": {"a": 4.393, "b": 10.035, "c": 6.55}, "sites": [["Ho", "4c", 0, 0.089, 0.25], ["Pd", "4c", 0, 0.7995, 0.25], ["Ga", "8f", 0, 0.373, 0.054]], "relaxed_in": "r²SCAN", "starting_structure": "a calculated one from the Materials Project"}, "values": {"filled_shells": {"Ho 5d": {"electrons_per_atom": 2.1, "centre_eV": -2.6, "lower_mark_eV": -7.0, "upper_mark_eV": -0.3}, "Pd 4d": {"electrons_per_atom": 9.2, "centre_eV": -3.56, "lower_mark_eV": -4.8, "upper_mark_eV": -2.2}, "Ga 4s": {"electrons_per_atom": 1.1, "centre_eV": -6.74, "lower_mark_eV": -9.1, "upper_mark_eV": -2.1}, "Ga 4p": {"electrons_per_atom": 2.2, "centre_eV": -2.92, "lower_mark_eV": -7.1, "upper_mark_eV": -0.5}}, "states_at_the_fermi_level_per_eV_per_atom": 0.37, "mean_states_per_eV_per_atom_in_ranges_from_the_fermi_level": {"−1.5 to 0 eV": 0.54, "−0.3 to 0 eV": 0.46, "0 to 0.3 eV": 0.3, "0 to 1.5 eV": 0.31}, "shares_at_the_fermi_level_percent": {"Ho 5d": 42, "Ga 4p": 37, "Pd 4d": 11, "Ga 4s": 4, "the rest": 6}, "states_at_the_fermi_level_per_eV_per_atom_of_its_element": {"Ho 5d": 0.63, "Pd 4d": 0.17, "Ga 4s": 0.029, "Ga 4p": 0.27}}, "ground_state": {"method": "r²SCAN", "program": "our DFT code", "energy_above_hull_meV_per_atom": 0, "magnetic_order_without_4f_moments": "none"}, "notes_on_the_results": {"notes": ["Within 1.5 eV of the Fermi level the density of states, per eV and atom and averaged over about 0.1 eV, is highest (0.68) at −1.30 eV. It stays above half of that from −1.58 to +0.08 eV, which reaches beyond those 1.5 eV. Within 1.5 eV of the Fermi level it is lowest (0.17) at +0.65 eV."]}, "run_times": {"this_property": ["Our DFT code, r²SCAN single point with density of states (8 atoms, 486 k-points, 2,560-point k-mesh for the density of states): 25 s on 16 vCPUs (AMD EPYC)."]}}